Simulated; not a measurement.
{"formula": "SrHgSn", "space_group": "P6_3mc", "property": "Mössbauer parameters", "of": {"nucleus": "119Sn"}, "method": {"name": "r²SCAN", "program": "dft", "known_error": "In our tests its isomer shifts missed 27 measured ones by 0.12 mm/s on average, and its splittings were typically a quarter off, and too large for tin(II)."}, "notes": ["The parameters are for atoms at rest. Velocities are for the γ ray of 23.87 keV. The splitting has the sign of eQVzz, for the excited level's tabulated quadrupole moment Q of −132 mb (Stone, IAEA, INDC(NDS)-0833, 2021).", "The isomer shift is against CaSnO₃ or SnO₂, from the density at the nucleus by a straight line that is fitted to the measured shifts of 27 sites. How well it ranks similar crystals hasn't been tested.", "Spin–orbit coupling is left out, which can move the gradients at and beside Hg and Sn. In our tests it moved some heavy elements' by next to nothing, and Bi's in Bi₂Se₃ by over half."], "caution": "The crystal's structure or ground state is in some doubt; see the notes after the results.", "structure": {"cell": {"a": 4.932, "c": 8.345}, "sites": [["Sr", "2a", 0, 0, 0], ["Hg", "2b", "1/3", "2/3", 0.2046], ["Sn", "2b", "1/3", "2/3", 0.7825]], "relaxed_in": "r²SCAN", "starting_structure": "a calculated one from the Materials Project"}, "values": {"sites": {"Sn": {"isomer_shift_mm_per_s": 2.03, "quadrupole_splitting_mm_per_s": 0.24, "Vzz_1e21_V_per_m2": -2.93, "asymmetry": 0, "Vzz_axis": "along c"}}}, "ground_state": {"method": "r²SCAN", "program": "dft", "energy_above_hull_meV_per_atom": 0, "magnetic_order": "none"}, "notes_on_the_results": {"notes": ["By Löwdin's projections, Sn's valence shell holds 1.47 s and 3.38 p electrons, of which the p orbital along the axis of Vzz holds 1.14 electrons, and the two across it 1.12 each on average. These counts move charge from anions to cations, so they compare only between sites with like neighbours, and to about 0.03 electron. In our tests an imbalance of under 0.2 electron followed the gradient poorly. In a few test crystals an s electron was worth about +3.6 mm/s of shift, and a p electron −0.4.", "The remaining notes are on the crystal's structure and ground state.", "Learned potentials relaxed some other structures of this formula and put them higher, and DFT didn't calculate them, so one may still be lower."]}, "run_times": {"this_property": ["r²SCAN single point with electric field gradients (6 atoms, 2,890 k-points): 14 s on 16 vCPUs (AMD EPYC).", "r²SCAN single point with electric field gradients (6 atoms, 1,352 k-points): 21 s on 4 vCPUs (AMD EPYC).", "r²SCAN single point (6 atoms, 600 k-points): 15 s on 4 vCPUs (AMD EPYC).", "Together these used 6.1 vCPU-minutes."]}}